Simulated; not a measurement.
{"formula": "LaMn2P2", "space_group": "I4/mmm", "property": "plasma frequency and Fermi velocity", "method": {"name": "r²SCAN", "program": "The DFT code and BoltzTraP2 26.3.1", "known_error": "In our tests on 28 metals, its plasma frequencies missed the measured ones by 13% in the median and were mostly too high, most of all in the magnets Fe and FeSn, at 1.7 and 2.6 times the measured."}, "notes": ["BoltzTraP2 interpolated the bands from 126 irreducible k-points. The sums over the Fermi surface are at 300 K, without spin–orbit coupling. The plasma frequency is Drude's, unscreened. All electrons are taken to have one mean free path λ, which isn't calculated. Correlations that make electrons heavier are left out.", "These are the figures of the magnetic order that is given, and can change much with that order.", "The remaining notes are on the crystal's structure and ground state.", "r²SCAN can give a metal moments that are too large, or that the real one lacks, and can choose the wrong order.", "r²SCAN's large moments on Mn made several metals' volumes over 5% too large in our tests."], "structure": {"cell": {"a": 3.888, "c": 12.269}, "sites": [["La", "2a", 0, 0, 0], ["Mn", "4d", 0, 0.5, 0.25], ["P", "4e", 0, 0, 0.366]], "relaxed_in": "r²SCAN", "starting_structure": "a calculated one, made by putting other elements into a structure from the Materials Project or the Crystallography Open Database and relaxing it with the learned potential PET-OMat"}, "values": {"plasma_frequency_eV": 2.14, "rms_fermi_velocity_1e5_m_per_s": 2.71, "resistivity_times_mean_free_path_1e-16_ohm_m2": 31.4, "lowest_plasma_frequency_eV": 1.48, "highest_plasma_frequency_eV": 2.4, "resistivity_times_mean_free_path_along_best_axis_1e-16_ohm_m2": 26.5, "resistivity_times_mean_free_path_along_worst_axis_1e-16_ohm_m2": 49.5}, "ground_state": {"method": "r²SCAN", "program": "dft", "energy_above_hull_meV_per_atom": 9, "magnetic_order": "antiferromagnetic"}, "notes_on_the_results": {"notes": ["The plasma frequency is 2.40 eV in the ab plane and 1.48 along c, with a root mean square of 2.14. On their own k-mesh, these sums have 0.44 states per eV and atom at the Fermi level.", "The resistivity times λ is 26.5 × 10⁻¹⁶ Ω m² in the ab plane and 49.5 along c, with a harmonic mean of 31.4."]}, "run_times": {"this_property": ["r²SCAN single point with band energies, 3 runs (10 atoms, 486 k-points, spin-polarised): from 14 s (bands at 56 k-points) to 34 s (bands at 320 k-points) on 16 vCPUs (AMD EPYC), summing to 68 s.", "BoltzTraP2, band interpolation and Boltzmann transport, 2 runs (10 atoms, 8 bands): 3 s (56 irreducible k-points) and 3 s (126 irreducible k-points) on 4 vCPUs (AMD EPYC).", "Together these used 19 vCPU-minutes."]}}